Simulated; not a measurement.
{"formula": "Mg2InWO6", "space_group": "P1", "property": "lattice thermal conductivity", "of": {"temperature_K": 600}, "method": {"name": "the phonons' Boltzmann equation with three-phonon, four-phonon and isotope scattering but none by spins, and wave-like tunnelling between branches, on forces from r²SCAN+U", "program": "The DFT code, phono3py 4.13 and FourPhonon 1.3, with our own scripts for the force constants", "known_error": "Our test against measurement left out runs that failed such a check."}, "notes": ["The crystal is taken as perfectly ordered, and any mixing of its elements on one kind of site, as in a solid solution, would usually lower the conductivity, and greatly if their masses differ widely.", "The forces are those of the ferromagnetic state that was calculated, at 0 K. Heat that the spins carry is left out, and so is their scattering of phonons. That scattering would lower the lattice's part, above all where the spins are disordered. In our test at 300 K, MnF₂, MnO and MnTe, and NiO and Fe₂O₃ with a U, came out at 0.7 to 1.4 times their measured conductivities, but Cr₂O₃ at 3.4 times.", "Wavevectors q are in the reciprocal axes of the conventional cell.", "The values leave out spin–orbit coupling.", "The remaining notes are on the crystal's structure and ground state.", "The gap in r²SCAN+U may be too narrow, but a U on Mo or W can also open a gap in a crystal that is really a metal.", "The magnetic orders were compared without spin–orbit coupling, which is strong on W, and can change which is lowest.", "r²SCAN+U can choose the wrong magnetic order, or give one to a crystal that really has none.", "A U can give moments to a compound with one d electron that really has none, as it does the metal SrVO₃, and VO₂, whose ions really pair."], "caution": "Some of these results are doubtful; see the notes after them.", "structure": {"cell": {"a": 5.197, "b": 5.23, "c": 5.577, "alpha": 62.21, "beta": 62.53, "gamma": 60.97}, "sites": [["Mg", "1a", 0, 0, 0], ["Mg", "1a", 0.5013, 0.4847, 0.5068], ["In", "1a", 0.2922, 0.2778, 0.1439], ["W", "1a", 0.7945, 0.7934, 0.6183], ["O", "1a", 0.0532, 0.706, 0.8118], ["O", "1a", 0.1832, 0.5998, 0.3284], ["O", "1a", 0.4066, 0.0739, 0.8097], ["O", "1a", 0.6056, 0.8716, 0.3378], ["O", "1a", 0.6928, 0.4071, 0.8166], ["O", "1a", 0.8797, 0.1851, 0.3257]], "relaxed_in": "r²SCAN+U (U = 3 eV on W)", "starting_structure": "a calculated one from the Alexandria database"}, "values": {"conductivity_W_per_m_K": null}, "ground_state": {"method": "r²SCAN+U", "program": "dft", "energy_above_hull_meV_per_atom": 60, "magnetic_order": "ferromagnetic"}, "notes_on_the_results": {"notes": ["The conductivity isn't settled, since the fitted force constants miss the cubic forces by 25.2%, where the limit is 25%. That is a failure of the fit, which in a magnet or a metal can come of the electrons changing their state as the atoms move.", "The solution itself came to 3.94 W/(m K), as a mean over directions. That and the figures below may be far off, and count as no values. The force constants were fitted to the forces in 296 randomly displaced supercells, with Born charges found by perturbation theory with PBEsol+U, on the crystal as relaxed in that, with a U of 6.2 eV on W.", "By direction, the solution came to 4.12 W/(m K) along a, 3.92 along b and 3.74 along c, and its principal values are 3.73, 3.75 and 4.33. The lowest lies 17° from c.", "The heat capacity is 3.43 MJ/(m³ K). In displacements as large as classical thermal motion's, the cubic forces are 24% of the harmonic ones. The strongest bonds set that figure, which says little of a loosely held atom. Over all the modes, most of which carry little heat, the phonons' widths are on average 4.0% of their frequencies. Four-phonon collisions make 7% of the scattering of those that carry the heat.", "Half of the heat is carried by phonons below 63 cm⁻¹, and nine tenths below 138, in a spectrum that reaches 796. Half is carried by free paths of over 26 nm, in modes that hold 0.50% of the heat capacity. Half is carried by phonons that are faster than 3.4 km/s, and half by those that live longer than 7.0 ps. These medians follow whichever modes still carry the heat, so more scattering can raise them.", "By frequency, in steps of 50 cm⁻¹ from zero, the shares of the heat are 29, 52, 11, 3, 0 and 1%, with 4% above 300. By branch, counted from the lowest at each wavevector, the first 6 carry 29, 30, 30, 2, 2 and 2%, and the other 24 together 6%.", "These are the 8 modes with the largest shares of the heat on this mesh of 891 wavevectors, each with its number of equivalent wavevectors, its frequency, speed and lifetime, and their joint share: branch 3 at q = (0, 0, 1/9), ×2, 50 cm⁻¹, 5.8 km/s, 24 ps, 3.6%; branch 3 at q = (1/11, 0, 0), ×2, 49 cm⁻¹, 6.3 km/s, 20 ps, 3.2%; branch 3 at q = (1/11, 1/9, 1/9), ×2, 55 cm⁻¹, 6.4 km/s, 14 ps, 2.7%; branch 3 at q = (0, 1/9, 0), ×2, 54 cm⁻¹, 6.0 km/s, 14 ps, 2.3%; branch 2 at q = (1/11, 0, 0), ×2, 27 cm⁻¹, 3.9 km/s, 29 ps, 1.8%; branch 1 at q = (1/11, 1/9, 0), ×2, 25 cm⁻¹, 3.8 km/s, 28 ps, 1.7%; branch 3 at q = (1/11, 1/9, 0), ×2, 59 cm⁻¹, 6.3 km/s, 10 ps, 1.7%; branch 1 at q = (1/11, 0, 1/9), ×2, 27 cm⁻¹, 3.7 km/s, 28 ps, 1.6%. The modes nearest Γ also stand for the longer waves that the mesh misses, so their shares, and those of the lowest frequencies, depend on the mesh.", "It would be 7% higher without four-phonon scattering, the same with one isotope of each element, and the same by relaxation times, which treat every collision as resisting the flow. Tunnelling between modes gives 14% of it, or 0.53 W/(m K), which is left out of the shares of the heat above. Our own correction for the longest sound waves, which phono3py's mesh samples poorly, gives 14% of the conductivity. In grains of 100 nm, whose walls scatter every phonon, it is 2.99 W/(m K), or 76% as much. That includes 0.53 W/(m K) of tunnelling, which was calculated again with the walls' scattering added to the modes' widths. Of the heat in those grains, tunnelling aside, half is carried below 77 cm⁻¹ and nine tenths below 165, and the lowest three branches carry 85%. With tunnelling, the conductivity within such a grain is 3.08 W/(m K) along a, 3.02 along b and 2.87 along c. Tunnelling isn't calculated again for the mean values without four-phonon scattering and with one isotope of each element, but is held at 0.53 W/(m K).", "By the fitted force constants, the lowest optical mode at Γ is 158 cm⁻¹, with 60% of its kinetic energy on In, 20% on W and 10% on O; and the lowest mode of the waves that double the cell, at q = (1/2, 1/2, 0), is 98 cm⁻¹, with 55% of its kinetic energy on W, 27% on In and 12% on O. A mode can be low because its atoms are heavy, so these shares needn't show which atom is held most loosely.", "A separate calculation of its harmonic spectrum, by frozen waves, found no imaginary mode at its own wavevectors.", "The remaining notes are on the crystal's structure and ground state.", "The lowest calculated mixture of competing phases rests on the fitted energy of W, with which that metal's compounds are usually off by 0.1 eV for each of its atoms, and seldom by over 0.3. Alloys and other metal-rich compounds of W are left out in r²SCAN+U, and one of them might lower the mixture."]}, "run_times": {"this_property": ["Drawing of randomly displaced supercells: 3 s on 4 vCPUs (AMD EPYC).", "r²SCAN+U single point, 300 runs (spin-polarised): from 8 s (30 atoms, 18 k-points) to 52 s (50 atoms, 18 k-points) on 16 vCPUs, summing to 1.9 h.", "PBEsol+U single point, 4 runs (10 atoms, spin-polarised): from 13 s to 17 s (both of those: 48 k-points, light settings) on 4 vCPUs, summing to 61 s.", "PBEsol+U search for the lowest filling of the orbitals, 2 runs (10 atoms, 3×3×3 k-mesh, spin-polarised, light settings): 11 to 38 s each on 4 vCPUs (Intel Xeon).", "PBEsol+U relaxation, 2 runs (10 atoms, spin-polarised): 20 s (100 k-points, 8 steps) and 20 s (7×7×7 k-mesh, 2 steps) on 16 vCPUs (AMD EPYC).", "PBEsol+U single point with band energies, 2 runs (10 atoms, 7×7×7 k-mesh, spin-polarised): 15 s (bands at 22 k-points) and 23 s (bands at 263 k-points) on 16 vCPUs (AMD EPYC).", "PBEsol+U DFPT permittivity and Born charges with their ground state (10 atoms, 5×5×5 k-mesh, further k-points of its own for the field's response, spin-polarised): 65 s on 16 vCPUs (Intel Xeon).", "phono3py and FourPhonon, phonon Boltzmann transport with three-phonon scattering and randomly sampled four-phonon processes, after a fit of force constants to given forces (10 atoms, 891 three-phonon q-points): 19 min on 16 vCPUs (AMD EPYC).", "Together these used 36 vCPU-hours."]}}